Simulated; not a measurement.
{"formula": "Ti2Ta4Nb5", "space_group": "P-1", "property": "relaxed structure and formation energy", "method": {"name": "r²SCAN", "program": "dft", "known_error": "On alloys and other crystals with few anions or none in our tests, it missed measured formation enthalpies by 0.05 eV per atom and volumes by 1.5% on average. Its competing phases and elements may have used any of our builds. Put on one zero, their energies agreed within 0.13 meV per atom in nine of ten, but about one magnetic run in fifty ended in another state."}, "notes": ["A learned potential took the relaxation's first steps, and DFT finished it. No distortion of lower symmetry was looked for, except any that an order of spins or orbitals brings, so the crystal may be unstable against one.", "The values with spin–orbit coupling rest on a further run, with no atom moved. All the others leave it out.", "The hull is built from a list of measured and predicted phases of these elements, in the same method. Most of those were relaxed by a learned potential and then loosely by DFT, which in a few left the potential's cell as it was.", "In our tests the cohesive energies of 22 transition metals missed by 0.4 eV per atom on average, and a compound carries its elements' errors in proportion.", "The states at the Fermi level are averaged over about 0.1 eV.", "A label such as Ta1 counts that element's sites, in the structure's order.", "The formation energy is relative to ω-Ti (lower in r²SCAN than its usual form), bcc Ta and bcc Nb.", "Our list of phases has no other structure of this formula, so none was compared."], "values": {"formation_energy_eV_per_atom": 0.019, "energy_above_hull_meV_per_atom": 24, "cohesive_energy_eV_per_atom": 6.65, "band_gap_eV": 0.0, "states_at_fermi_level_per_eV_per_atom": 1.36, "unenhanced_sommerfeld_coefficient_mJ_per_K2_per_mol_of_atoms": 3.21, "density_g_per_cm3": 10.86, "volume_Å3_per_atom": 17.85, "magnetic_order": "none", "formation_energy_with_spin_orbit_eV_per_atom": 0.017, "band_gap_with_spin_orbit_eV": 0.0, "states_at_fermi_level_with_spin_orbit_per_eV_per_atom": 1.36, "dimensions_of_bonding": 3, "is_polar": false, "nearest_neighbours_Å": {"Nb–Nb": 2.82, "Ta–Nb": 2.82, "Ta–Ta": 2.82, "Ti–Nb": 2.83}, "neighbours": {"Ti": "6 Nb (3 at 2.83 to 2.92 and 3 at 3.28 to 3.35 Å), 2 Ti at 2.84 Å and 6 Ta at 2.85 to 3.29 Å", "Ta1": "8 Nb at 2.82 to 3.37 Å, 4 Ta (2 at 2.84, 1 at 2.90 and 1 at 3.21 Å) and 2 Ti at 2.88 and 3.19 Å", "Ta2": "4 Ta (1 at 2.82, 2 at 2.84 and 1 at 3.36 Å), 6 Nb at 2.83 to 3.33 Å and 4 Ti at 2.85 to 3.29 Å", "Nb1": "6 Nb (2 at 2.82, 2 at 2.84 and 2 at 3.32 Å), 4 Ta (2 at 2.83 and 2 at 3.33 Å) and 4 Ti (2 at 2.92 and 2 at 3.28 Å)", "Nb2": "6 Nb (4 at 2.82 to 2.84 and 2 at 3.31 to 3.34 Å), 6 Ta at 2.83 to 3.32 Å and 2 Ti at 2.83 and 3.35 Å", "Nb3": "6 Nb (4 at 2.82 to 2.84 and 2 at 3.32 to 3.34 Å), 6 Ta at 2.82 to 3.37 Å and 2 Ti at 2.86 and 3.30 Å"}, "lowest_mixture_of_other_formulas": [{"formula": "Ta2Nb3", "space_group": "C2/m", "share_of_atoms": 0.758, "formation_energy_eV_per_atom": -0.005, "structure_is_by_analogy": true}, {"formula": "Ti", "share_of_atoms": 0.182}, {"formula": "Ta", "space_group": "P-42_1m", "share_of_atoms": 0.061, "formation_energy_eV_per_atom": -0.01, "lies_below_the_elements_reference": true, "structure_is_from": "the Materials Project"}], "energy_above_that_mixture_meV_per_atom": 24}, "structure": {"cell": {"a": 2.836, "b": 7.192, "c": 9.775, "alpha": 92.99, "beta": 95.62, "gamma": 97.42}, "sites": [["Ti", "2i", 0.3874, 0.2755, 0.8177], ["Ta", "2i", 0.1142, 0.8188, 0.4521], ["Ta", "2i", 0.1591, 0.6354, 0.9096], ["Nb", "1a", 0, 0, 0], ["Nb", "2i", 0.2821, 0.4543, 0.3642], ["Nb", "2i", 0.4326, 0.0907, 0.2717]], "relaxed_in": "r²SCAN", "before_relaxation": {"source": "a calculated one from the Alexandria database", "space_group": "P-1", "cell": {"a": 2.827, "b": 7.234, "c": 9.83, "alpha": 92.95, "beta": 95.56, "gamma": 97.33}, "sites": [["Ti", "2i", 0.3817, 0.2753, 0.818], ["Ta", "2i", 0.1097, 0.8182, 0.4523], ["Ta", "2i", 0.166, 0.6352, 0.9104], ["Nb", "1a", 0, 0, 0], ["Nb", "2i", 0.28, 0.4542, 0.3631], ["Nb", "2i", 0.4369, 0.0888, 0.2718]]}}, "notes_on_the_results": {"notes": ["The relaxed crystal is itself among the listed phases, one from Alexandria.", "No lower state came from starting with parallel or opposed spins."]}, "run_times": {"relaxation_and_ground_state": ["The learned potential PET-MAD, first guess at the structure, which DFT may not use (11 atoms): 13 s on 4 vCPUs (Intel Xeon).", "r²SCAN single point (11 atoms, 56 k-points, spin-polarised): 28 s on 4 vCPUs (AMD EPYC).", "r²SCAN single point, 21 runs: from 8 s (11 atoms, 176 k-points, light settings) to 47 s (22 atoms, 96 k-points, spin-polarised, light settings) on 16 vCPUs (AMD EPYC), summing to 7.3 min.", "r²SCAN relaxation, 2 runs (11 atoms): 30 s (208 k-points, 8 steps) and 49 s (510 k-points, 6 steps) on 16 vCPUs (AMD EPYC).", "r²SCAN single point with band energies (11 atoms, 252 k-points, bands at 586 k-points): 27 s on 16 vCPUs (AMD EPYC).", "r²SCAN single point with density of states (11 atoms, 120 k-points, 960-point k-mesh for the density of states): 12 s on 16 vCPUs (AMD EPYC).", "r²SCAN+SOC single point with density of states (11 atoms, 120 k-points, 960-point k-mesh for the density of states): 85 s on 16 vCPUs (AMD EPYC).", "Together these used 2.9 vCPU-hours."]}}